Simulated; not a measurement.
{"formula": "RbNa2BiCl6", "space_group": "R3", "property": "orbital make-up of the electronic states", "method": {"name": "r²SCAN+rVV10, with Löwdin's projections of the states", "program": "our DFT code", "known_error": "In our tests on 61 crystals, our DFT code and VASP agreed within 0.05 eV on a centre and 1 point on a share nine times in ten, but another choice of orbitals often changes a share by 10 to 60% of itself, and typically moves a centre by 0.1 eV, or by 0.3 for an early metal's d and 0.7 for a metal's p."}, "notes": ["Our DFT code projects the states on free atoms' orbitals, made orthogonal by Löwdin's method, and our own script averages over energy, so counts and shares are approximate.", "A shell's centre is the mean energy of the middle 80% of its filled states, over all its element's atoms, and its marks are the means around their 10% and 90% points. Its count includes its share of the bonds, so a formally empty shell has one too.", "Energies are from the valence-band top, and states are counted down to −17 eV. A shell may have gaps between its marks, so its centre is a mean and needn't be a level. Weight in a distant band can pull a mark far out, and the centre too.", "The shares of the highest filled and the lowest empty state are means over any states that are degenerate with them. Those within 0.3 eV can differ, since a flatter band nearby can outweigh that state.", "The rest of the states lies in shells that aren't named, such as most elements' outer s, or in no orbital, as between the atoms. Most metals' empty p shells aren't projected on, so their neighbours' counts and shares take in part of that weight.", "These states are calculated without spin–orbit coupling, which would split Bi 6p and Rb 4p.", "The remaining notes are on the crystal's structure and ground state.", "Without spin–orbit coupling, the gap in r²SCAN+rVV10 of a compound of Pb, Bi or Po can be far wider than the real one, as it is in PbTe and Bi₂Te₃.", "With spin–orbit coupling a gap in r²SCAN+rVV10 is usually too narrow, so it needn't be nearer the real one than the gap without."], "structure": {"cell": {"a": 7.188, "c": 19.165}, "sites": [["Rb", "3a", 0, 0, 0], ["Na", "3a", 0, 0, 0.2076], ["Na", "3a", 0, 0, 0.7266], ["Bi", "3a", 0, 0, 0.529], ["Cl", "9b", 0.0107, 0.3397, 0.7943], ["Cl", "9b", 0.1001, 0.7471, 0.2879]], "relaxed_in": "r²SCAN+rVV10", "starting_structure": "a calculated one from the Alexandria database"}, "values": {"filled_shells": {"Rb 4p": {"electrons_per_atom": 6.0, "centre_eV": -8.62, "lower_mark_eV": -8.7, "upper_mark_eV": -8.6}, "Bi 6s": {"electrons_per_atom": 2.0, "centre_eV": -8.61, "lower_mark_eV": -12.4, "upper_mark_eV": -1.6}, "Bi 6p": {"electrons_per_atom": 1.8, "centre_eV": null, "lower_mark_eV": null, "upper_mark_eV": -2.6}, "Cl 3p": {"electrons_per_atom": 5.6, "centre_eV": -1.32, "lower_mark_eV": -2.8, "upper_mark_eV": -0.5}}, "shares_within_0.3_eV_of_the_valence_band_top_percent": {"Cl 3p": 86, "Bi 6s": 13, "the rest": 1}, "shares_within_0.3_eV_of_the_conduction_band_bottom_percent": {"Bi 6p": 62, "Cl 3p": 23, "the rest": 15}, "shares_of_the_highest_filled_state_percent": {"Cl 3p": 87, "Bi 6s": 12, "the rest": 1}, "shares_of_the_lowest_empty_state_percent": {"Bi 6p": 59, "Cl 3p": 21, "the rest": 20}}, "ground_state": {"method": "r²SCAN+rVV10", "program": "our DFT code", "energy_above_hull_meV_per_atom": 28, "magnetic_order": "none"}, "notes_on_the_results": {"notes": ["Part of Bi 6p lies far down, among the s bands, which pull its lower mark down to −13.7 eV, and can pull its centre too, which comes out at −4.11 eV, so neither is given as a value.", "The highest energy at which Rb 4p holds most of the states is −8.51 eV, and the next band begins 5.35 eV above that."]}, "run_times": {"this_property": ["Our DFT code, r²SCAN+rVV10 single point with density of states (10 atoms, 5×5×5 k-mesh, 10×10×10 k-mesh for the density of states): 18 s on 16 vCPUs (AMD EPYC)."]}}